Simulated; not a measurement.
{"formula": "La2(SeO3)3", "space_group": "Pnma", "property": "point defect", "of": {"defect": "Cl on O's site", "site": ["O", "4c", 0.1565, 0.25, 0.0682]}, "method": {"name": "r²SCAN supercell at one k-point, searched from several starting structures in PBEsol, relaxed in VASP, given its energies by single points in our DFT code, corrected for its size, and set against HSE06's band edges", "program": "VASP 6.6.1 for the supercells' structures, with our DFT code for their energies, our DFT code for the band edges and the permittivity, and pydefect 0.10.1 for the correction", "known_error": "Twenty donors' levels were 0.15 eV from measured ones on average, but the seven deeper than 0.1 eV were 0.4 off and the worst 1.4; formation energies were 0.5 eV off for Schottky and Frenkel pairs, nearly all in halides, and a like calculation of neutral oxygen vacancies was 0.8 eV off. All those tests but the oxygen vacancies' had VASP's energies for the supercells, and not our DFT code's. The cells weren't relaxed again in our DFT code, which would usually change the energies only slightly. A capture's relaxation and emission peak are more sensitive to that."}, "notes": ["The remaining notes are on the crystal's structure and ground state.", "The gap in r²SCAN is typically 20 to 30% too narrow, by our tests."], "caution": "Some of these results are doubtful; see the notes after them.", "structure": {"cell": {"a": 8.476, "b": 14.327, "c": 7.1}, "sites": [["La", "8d", 0.1987, 0.0639, 0.1813], ["Se", "4c", 0.4572, 0.25, 0.408], ["Se", "8d", 0.0478, 0.1245, 0.68], ["O", "4c", 0.1565, 0.25, 0.0682], ["O", "8d", 0.0572, 0.6557, 0.7618], ["O", "8d", 0.0745, 0.0403, 0.8508], ["O", "8d", 0.1149, 0.575, 0.413], ["O", "8d", 0.2004, 0.0974, 0.534]], "relaxed_in": "r²SCAN", "starting_structure": "a measured one from the Crystallography Open Database"}, "values": {"host_band_gap_eV": 5.05, "stable_charges": [1, 0, -1], "transition_levels": [{"charges": "+1/0", "above_valence_band_eV": 1.82, "below_conduction_band_eV": 3.23}, {"charges": "0/-1", "above_valence_band_eV": 2.62, "below_conduction_band_eV": 2.43}], "formation_energy_with_fermi_level_at_valence_band_top_eV": {"+1": -0.99, "0": 0.83, "-1": 3.45}, "formation_energy_with_fermi_level_in_mid_gap_eV": 0.83, "growth_for_these_energies": {"favours_the_defect": "most", "chemical_potentials_from_elements_at_0_K_eV": {"Cl": -1.2, "O": -1.42}, "in_equilibrium_with": ["Cl₂ gas at 1000 K and 1 bar", "elemental Se", "solid LaOCl from the Materials Project"]}, "unpaired_electrons": {"+1": 0, "0": 1, "-1": 0}, "capture_of_a_carrier": {"charge_before": -1, "captures": "hole", "zero_phonon_line_eV": 2.62, "relaxation_energy_eV": 1.08, "mean_phonon_energy_meV": 54, "huang_rhys_factor": 19.9, "classical_barrier_to_nonradiative_capture_eV": 0.55, "emission_peak_if_radiative_eV": 1.54, "emission_width_at_300_K_eV": 0.64}}, "ground_state": {"method": "r²SCAN", "program": "our DFT code", "energy_above_hull_meV_per_atom": 0, "magnetic_order": "none"}, "notes_on_the_results": {"notes": ["Charges from +1 to −1 were calculated, in a supercell of 112 atoms whose images lie 11.1 Å apart. There, at one mean-value k-point, away from Γ, VASP relaxed twelve defect structures with PBEsol, and then, with r²SCAN, the best at each charge that the defect held. A relaxation stops, often at its first step in the second functional, once it is predicted to gain under 4 meV more in the first or 8 meV in the second, and that gain is counted. One that runs out of steps may have up to 50 meV left. The size correction (after Kumagai and Oba) uses a static permittivity of 11.0 to 12.3 by axis. Of three sites it is on the one that is lowest at a charge of +1, by 0.56 and 0.76 eV in PBEsol. Its other charges were started only there, and on another site its levels may differ. Of the five sites that O has, only three were calculated.", "Aligned by the mean electrostatic potential, HSE06's valence-band top lies 0.59 eV below r²SCAN's, and its conduction-band bottom 0.42 eV above r²SCAN's, whose gap is 4.04 eV with the supercell's settings. Unless it is said below, a deep level stays put while those edges move, so its depth changes by that edge's shift.", "The formation energies and levels are from single points in our DFT code with r²SCAN, at the same k-point, on the structures that VASP relaxed: the perfect cell's and the defect's at charges of +1, 0 and −1. The elements' energies are our DFT code's too, as the chemical potentials are. The structures, the spins, the orbitals that decide which states count and the relaxation that follows a capture are VASP's. So are r²SCAN's own gap and band edges above, and the energy by which the perfect crystal traps a carrier, which therefore compares only roughly with the energies here.", "At a charge of +1, it has 1 Se at 2.37 Å and 2 La at 3.16 Å, where O had 1 Se at 1.70 Å and 2 La at 2.81 Å, and lies 0.6 Å off the site. At a charge of 0, with one unpaired electron and 55% of the atoms' spin on one Se, it has 6 Se at 2.99 to 3.63 Å, 2 La at 3.05 Å and 8 O at 3.08 to 3.40 Å, where O had 2 Se at 1.70 to 3.51 Å, 6 O at 2.56 to 3.45 Å and 2 La at 2.81 Å, and lies 0.8 Å off the site. At a charge of −1, it has 2 La at 3.03 Å, 8 O at 3.07 to 3.42 Å and 6 Se at 3.19 to 3.66 Å, where O had 2 Se at 1.70 to 3.51 Å, 6 O at 2.56 to 3.45 Å and 2 La at 2.81 Å, and lies 0.9 Å off the site, and one Se atom has moved 0.8 Å away from the defect's site.", "At a charge of −1 the defect can capture a hole from the valence-band top, which frees 2.62 eV. The atoms then move, by 4.2 amu^½ Å in mass-weighted distance, and give 1.08 eV to phonons, so the emission peaks at 1.54 eV. Of that relaxation, 0.29 eV is the correction for the cell's size, mostly for the ions' polarisation beyond it. The motion and its forces are only those within the cell. By the forces that set off that motion, the phonons' mean energy is 54 meV, and so the Huang–Rhys factor is 20. That makes the band 0.57 eV wide at half its height in the cold, and 0.64 eV at 300 K. The two states' parabolas cross 0.55 eV up, which is the classical barrier to capture without light. Any error in HSE06's gap passes into these energies. Stiff modes rule the phonons' mean energy, so the Huang–Rhys factor is a lower bound. The hole is taken from its band's edge, though by this method it first traps itself in this crystal, by 0.65 eV, which would lower the zero-phonon line by as much. In our tests in GaN, this method's emission peaks were 0.15 to 0.9 eV too low.", "Much of the conduction-band bottom lies on La, whose 4f levels r²SCAN misplaces, so the defect's levels are less sure than usual.", "Cl₂ and O₂ are taken as no richer than at 1000 K and 1 bar, and all else is at 0 K. With the Fermi level less than 0.99 eV above the valence-band top, or less than 1.60 eV below the conduction-band bottom, its energy is below zero, so it would form until it had pushed the Fermi level back.", "Only the nearest neighbours are listed, so longer bonds may be left out. HSE06 often makes so wide a gap too narrow, by a few tenths of an eV or, in the widest, by over 2 eV, so levels may lie further from one edge or both than is given, and one just inside the true gap may be missed. The edges' error also passes into the formation energies of charged states, and of those with a shallow or localised carrier.", "The remaining notes are on the crystal's structure and ground state.", "Learned potentials relaxed some other structures of this formula and put them higher, and DFT didn't calculate them, so one may still be lower."]}, "run_times": {"this_property": ["Our DFT code, r²SCAN single point (56 atoms, 12 k-points): 23 s on 4 vCPUs (AMD EPYC).", "Our DFT code, HSE06 single point with band energies (56 atoms, 8 k-points, bands at 1 k-point): 6.2 min on 32 vCPUs (AMD EPYC).", "Our DFT code, r²SCAN single point with band energies (56 atoms, 24 k-points, bands at 4 k-points): 18 s on 16 vCPUs (AMD EPYC).", "Our DFT code, r²SCAN DFPT Γ-point phonons, permittivity and Born charges with their ground state (56 atoms, 12 k-points, further k-points of its own for the field's response): 3.9 min on 16 vCPUs (AMD EPYC).", "pydefect, finite-size charge corrections, 12 runs: 2 to 4 s each on 4 vCPUs, summing to 27 s.", "Our DFT code, r²SCAN single point, 4 runs (112 atoms, 1 k-point): from 43 s to 3.7 min (charged cell) on 4 vCPUs (Intel Xeon), summing to 8.7 min.", "Its runs, timed or not, include those on the perfect crystal, and any on an element, but not those behind its hull of competing phases."]}}